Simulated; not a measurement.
{"material": "GaN with Mg on 16.7% of the cation sites and Hf on 16.7% of the cation sites, as a (0001) film at 0% biaxial strain", "series": ["GaN with 8 Mg on cation sites and 8 X on cation sites, in a cell of 48 formula units, as a film at 0% strain: the element X changes", "GaN with n Mg on cation sites and n Hf on cation sites, in a cell of 48 formula units, as a film at 0% strain: the number n changes", "GaN with 8 X on cation sites and 8 Hf on cation sites, in a cell of 48 formula units, as a film at 0% strain: the element X changes", "GaN with 8 Mg on cation sites and 8 Hf on cation sites, in a cell of 48 formula units, as a film: the strain changes"], "method": "Plane-wave PAW DFT in our DFT code, with static nuclei, in a neutral periodic cell of 48 formula units, Ga32Mg8Hf8N48. Structures were searched with the learned potential PET-MAD, which also proposed the steps, and relaxed on r²SCAN+rVV10's forces at the k-point (¼, ¼, ¼). Values in r²SCAN, PBEsol and LDA are each relaxed again in that functional, on its own lattice, and HSE06's are single points on the r²SCAN+rVV10 structures. Energies, gaps and charges are taken on four k-points that include Γ, after a search for lower electronic states, which also tries spin in the main method, and in the others if the gap is narrow. A gap is between the last filled and the first empty level there, a defect's included. The smooth cutoff is centred at 570 eV, or 510 eV in HSE06. The film is a bulk cell with no surfaces, whose plane is held at this strain from the same composition's stress-free wurtzite phase (positive is tensile). Its height is free. The cations are in one fixed quasi-random arrangement. Coordinations are Hoppe's effective ones, with their weighted bond lengths. The dopants' and vacancies' sites aren't searched again in the reversed state, so it can differ in energy. Uniform reversal is a climbing elastic band on which the columns of atoms along c are held in step. The atoms are otherwise free. A barrier is its top over the starting state. That top wasn't tested for a second unstable direction, so a lower way may lie beside it. The polarisation is half the charge that a reversal moves along c, by Berry phases. Those phases, and the images' and the reversed state's energies, are at (¼, ¼, ¼). The steepest slope is the field along c at which the band's own path would run downhill throughout. Nothing is relaxed in a field, so it only estimates the intrinsic coercive field. Real films switch by nuclei and moving walls, at lower fields. The free path holds no atoms, and its barrier depends on the cell's size. It was searched with PET-MAD, on which its way between the saddles rests. The other methods have only the saddle that is highest in the main one.", "known_errors": ["The checks against measurements give mean differences, for r²SCAN+rVV10 unless another method is named. Our marks were set beforehand. A value's is in brackets, and changes between compositions or stresses have to be within 50% of their size, with 80% going the right way.", "The polarisation, against the remanent one of AlScN, AlBN, AlYN, AlGdN, GaScN and ZnMgO films: 7% off on 15 values (mark 10%); the changes are 37% off; 6 of 6 go the right way. This met our marks.", "The steepest slope of a uniform reversal's energy against its polarisation, in stress-free cells, against alloy films' coercive fields: 4.0 times as large on 9 values (mark 50%). This missed our marks. In clamped AlScN it's 6 times. Films switch by nuclei and moving walls.", "That slope's relative changes, against those of coercive fields: the changes are 39% off; 12 of 14 go the right way. This met our marks.", "Barriers have no measured values. Other dopants weren't checked, nor the effects of vacancies.", "VASP's r²SCAN+rVV10 differs by 1% on 6 barriers (of 228 meV per formula unit on average).", "In undoped crystals, on 24 barriers (of 409 meV per formula unit on average), the differences from the RPA are 3% for r²SCAN+rVV10, 4% for r²SCAN, 8% for PBEsol, 4% for LDA and 2% for HSE06.", "The free path is searched twice, the second time harder, and the lower sound one is kept. ", "Our DFT code warns that the Berry phases' mesh is coarse, but 2×2×4 k-points changed 7 polarisations by 0.2% at most.", "Another quasi-random arrangement of the dopants changed 12 uniform barriers by 4% on average, and 19 meV per formula unit at most."], "starting_state": {"r²SCAN+rVV10": {"a_A": 3.278, "c_A": 5.208, "c_over_a": 1.589, "mean_u": 0.3832, "least_and_most_buckling_of_a_column_A": [0.46, 0.69], "volume_per_cation_site_A3": 24.24, "by_element": {"Ga": {"coordination": 3.9, "bond_A": 1.955, "bader_charge_e": 1.65}, "Mg": {"coordination": 4.0, "bond_A": 2.063, "bader_charge_e": 1.7}, "Hf": {"coordination": 4.0, "bond_A": 2.042, "bader_charge_e": 2.33}, "N": {"coordination": 3.9, "bond_A": 1.985, "bader_charge_e": -1.77}}, "mean_stress_in_the_plane_GPa": 0.0}, "gap_eV": {"r²SCAN+rVV10": 2.1, "HSE06": 2.9}}, "uniform_reversal": {"by the layered hexagonal structure": {"motion": "Each buckled layer flattens, and buckles the other way.", "barrier_meV_per_formula_unit": {"r²SCAN+rVV10": 344.3, "r²SCAN": 346.3, "PBEsol": 325.7, "LDA": 338.5, "HSE06": 352.9}, "polarisation_uC_per_cm2": {"r²SCAN+rVV10": 120.6, "r²SCAN": 120.5, "PBEsol": 120.5, "LDA": 122.7}, "steepest_slope_as_a_field_there_and_back_MV_per_cm": {"r²SCAN+rVV10": [27.6, 27.9], "r²SCAN": [27.7, 28.0], "PBEsol": [25.9, 26.3], "LDA": [27.3, 27.7]}, "reversed_state's_energy_meV_per_formula_unit": {"r²SCAN+rVV10": -1.3, "r²SCAN": -1.0, "PBEsol": -1.2, "LDA": -1.7}, "r²SCAN+rVV10": {"anions'_mean_travel_against_the_cations_A": 1.216, "effective_charge_of_an_anion_over_that_travel_e": -3.0, "images": {"charge_switched_uC_per_cm2": [0.0, 6.7, 19.5, 40.3, 65.2, 92.5, 120.8, 147.8, 174.2, 198.9, 220.3, 234.1, 241.3], "energy_meV_per_formula_unit": [0.0, 12.5, 53.6, 133.5, 233.1, 314.0, 344.5, 316.8, 240.6, 141.7, 57.3, 12.2, -1.3], "largest_force_left_eV_per_A": 0.04}}, "top": {"r²SCAN+rVV10": {"a_A": 3.278, "c_A": 4.874, "c_over_a": 1.487, "mean_u": 0.5004, "least_and_most_buckling_of_a_column_A": [-0.02, 0.0], "volume_per_cation_site_A3": 22.68, "by_element": {"Ga": {"coordination": 3.2, "bond_A": 1.87, "bader_charge_e": 1.68}, "Mg": {"coordination": 3.5, "bond_A": 1.992, "bader_charge_e": 1.7}, "Hf": {"coordination": 4.1, "bond_A": 2.033, "bader_charge_e": 2.34}, "N": {"coordination": 3.3, "bond_A": 1.911, "bader_charge_e": -1.79}}, "mean_stress_in_the_plane_GPa": -19.3}, "gap_eV": {"r²SCAN+rVV10": 1.98, "HSE06": 2.73}}}}, "lowest_free_path_found": {"search": "PET-MAD relaxed 10 paths, towards 1 reversed state. The one that was kept, by its r²SCAN+rVV10 top, began as the route by the layered hexagonal structure, taken by single columns. It has 15 high summits in PET-MAD, of which r²SCAN+rVV10 refined 1.", "barrier_meV_per_formula_unit": {"r²SCAN+rVV10": 89.6, "r²SCAN": 84.6, "PBEsol": 83.3, "LDA": 89.1, "HSE06": 82.3}, "r²SCAN+rVV10": {"barrier_eV_per_cell": 4.3, "barrier_over_the_lowest_uniform_one": 0.26, "columns_at_the_top": {"under a fifth of the way": 9, "on their way": 1, "over four fifths of the way": 14}}, "top": {"r²SCAN+rVV10": {"a_A": 3.278, "c_A": 5.291, "c_over_a": 1.614, "mean_u": 0.5241, "least_and_most_buckling_of_a_column_A": [-0.73, 0.69], "volume_per_cation_site_A3": 24.62, "by_element": {"Ga": {"coordination": 3.9, "bond_A": 1.947, "bader_charge_e": 1.65}, "Mg": {"coordination": 3.9, "bond_A": 2.059, "bader_charge_e": 1.7}, "Hf": {"coordination": 4.0, "bond_A": 2.039, "bader_charge_e": 2.33}, "N": {"coordination": 3.8, "bond_A": 1.977, "bader_charge_e": -1.77}}, "mean_stress_in_the_plane_GPa": -1.4}, "gap_eV": {"r²SCAN+rVV10": 2.13, "HSE06": 2.91}}}, "changes": {"from": "GaN with Mg on 16.7% of the cation sites and Hf on 16.7% of the cation sites, stress-free", "the barrier to uniform reversal by the layered hexagonal structure, in meV per formula unit": {"r²SCAN+rVV10": 114.0, "r²SCAN": 105.4, "PBEsol": 111.0, "LDA": 119.8, "HSE06": 117.1, "methods_agree_on_the_sign": "yes"}, "the barrier on the lowest free path found, in meV per formula unit": {"r²SCAN+rVV10": 1.0, "r²SCAN": 0.6, "PBEsol": 0.9, "LDA": 1.2, "HSE06": 1.7, "methods_agree_on_the_sign": "too close to tell"}, "the polarisation that reverses by the layered hexagonal structure, in μC/cm²": {"r²SCAN+rVV10": -0.1, "r²SCAN": 0.0, "PBEsol": -0.1, "LDA": 0.0, "methods_agree_on_the_sign": "too close to tell"}}, "r²SCAN+rVV10_structure_at_the_top_by_the_layered_hexagonal_structure": {"cell_A": [[9.835, 0.0, 0.0], [0.0, 11.356, 0.0], [0.0, 0.0, 9.748]], "fractional_positions": {"Ga": "0.9991 0.0143 0.9715; 0.1682 0.2475 0.9779; 0.0015 0.1621 0.2294; 0.9888 0.0017 0.4691; 0.1626 0.2471 0.4645; 0.9996 0.1697 0.7119; 0.1618 0.4125 0.7147; 0.9987 0.6757 0.2133; 0.1663 0.9272 0.2221; 0.9927 0.4997 0.4661; 0.9945 0.6660 0.7266; 0.1645 0.9298 0.7191; 0.3322 0.1638 0.2359; 0.4972 0.4028 0.2287; 0.5059 0.2427 0.4909; 0.3358 0.4980 0.9629; 0.5076 0.7456 0.9488; 0.4973 0.9240 0.2028; 0.5123 0.7563 0.4937; 0.5016 0.9186 0.7355; 0.8325 0.2451 0.9649; 0.6632 0.1582 0.2137; 0.6676 0.9943 0.4697; 0.8280 0.2435 0.4767; 0.6696 0.1594 0.7286; 0.8355 0.4129 0.7178; 0.6641 0.5007 0.9489; 0.8343 0.9233 0.1885; 0.6707 0.5012 0.4945; 0.8282 0.7568 0.4763; 0.6784 0.6707 0.7271; 0.8355 0.9222 0.7513", "Mg": "0.1664 0.4121 0.2261; 0.3334 0.0015 0.9598; 0.3388 0.0022 0.4795; 0.3291 0.1660 0.7057; 0.5025 0.4161 0.7160; 0.3402 0.6653 0.7210; 0.6635 0.9951 0.9704; 0.8309 0.7563 0.9642", "Hf": "0.0007 0.4964 0.9748; 0.1701 0.7600 0.9516; 0.1620 0.7557 0.4879; 0.4986 0.2492 0.9519; 0.3380 0.6669 0.2191; 0.3350 0.4929 0.4792; 0.8277 0.4088 0.2269; 0.6697 0.6675 0.2162", "N": "0.9983 0.0001 0.2227; 0.1641 0.2415 0.2299; 0.9948 0.1666 0.4727; 0.1503 0.4154 0.4625; 0.9974 0.0052 0.7185; 0.1576 0.2537 0.7131; 0.0000 0.1772 0.9693; 0.1781 0.4137 0.9787; 0.9969 0.5109 0.2021; 0.1618 0.7582 0.2199; 0.9874 0.6623 0.4749; 0.1556 0.9245 0.4691; 0.9970 0.4993 0.7386; 0.1622 0.7541 0.7191; 0.0012 0.6698 0.9650; 0.1559 0.9275 0.9721; 0.3330 0.0002 0.2239; 0.4995 0.2430 0.2089; 0.3351 0.1785 0.4687; 0.5152 0.4086 0.4825; 0.3345 0.9924 0.7156; 0.5090 0.2439 0.7340; 0.3257 0.1691 0.9733; 0.4996 0.4262 0.9613; 0.3419 0.4928 0.2441; 0.5035 0.7613 0.2219; 0.3443 0.6730 0.4580; 0.5076 0.9134 0.4717; 0.3225 0.4968 0.6978; 0.5137 0.7481 0.7218; 0.3422 0.6610 0.9858; 0.4955 0.9039 0.9667; 0.6662 0.9960 0.2164; 0.8315 0.2355 0.2264; 0.6663 0.1607 0.4665; 0.8317 0.4137 0.4584; 0.6696 0.9973 0.7236; 0.8309 0.2507 0.7158; 0.6746 0.1650 0.9756; 0.8205 0.4103 0.9874; 0.6532 0.4909 0.2248; 0.8414 0.7597 0.2178; 0.6698 0.6635 0.4558; 0.8318 0.9162 0.4708; 0.6799 0.5062 0.7192; 0.8373 0.7553 0.7233; 0.6663 0.6601 0.9871; 0.8438 0.9250 0.9691"}}, "run_times": ["one route's r²SCAN+rVV10 relaxations and elastic bands in our DFT code, with starts and steps from PET-MAD (96 atoms): 796 s on 8 vCPUs (AMD EPYC 9755).", "a search for paths with PET-MAD, and its r²SCAN+rVV10 saddles in our DFT code, 2 runs (96 atoms): 2,408 to 6,861 s each on 16 vCPUs (AMD EPYC 9755, Intel Xeon 6975P-C).", "r²SCAN+rVV10 single points in our DFT code, with a search for lower electronic states and Bader charges (96 atoms): 755 s on 8 vCPUs (AMD EPYC 9755).", "the phases, bands and saddle relaxed again in r²SCAN, in our DFT code, with steps from PET-MAD (96 atoms): 888 s on 8 vCPUs (AMD EPYC 9755).", "r²SCAN single points in our DFT code, with a search for lower electronic states (96 atoms): 442 s on 8 vCPUs (AMD EPYC 9755).", "the phases, bands and saddle relaxed again in PBEsol, in our DFT code, with steps from PET-MAD (96 atoms): 510 s on 8 vCPUs (AMD EPYC 9755).", "PBEsol single points in our DFT code, with a search for lower electronic states (96 atoms): 87 s on 8 vCPUs (AMD EPYC 9755).", "the phases, bands and saddle relaxed again in LDA, in our DFT code, with steps from PET-MAD (96 atoms): 632 s on 8 vCPUs (AMD EPYC 9755).", "LDA single points in our DFT code, with a search for lower electronic states (96 atoms): 115 s on 8 vCPUs (AMD EPYC 9755).", "HSE06 single points in our DFT code, with a search for lower electronic states (96 atoms): 35 s on one H100.", "r²SCAN+rVV10 single points in our DFT code, with a search for lower electronic states and Berry phases (96 atoms): 781 s on 8 vCPUs (AMD EPYC 9755).", "r²SCAN single points in our DFT code, with a search for lower electronic states and Berry phases (96 atoms): 727 s on 8 vCPUs (AMD EPYC 9755).", "PBEsol single points in our DFT code, with a search for lower electronic states and Berry phases (96 atoms): 275 s on 8 vCPUs (AMD EPYC 9755).", "LDA single points in our DFT code, with a search for lower electronic states and Berry phases (96 atoms): 222 s on 8 vCPUs (AMD EPYC 9755)."]}